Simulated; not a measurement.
{"material": "amorphous Al₅₆Si₁₆Y₁₆B₁₂ oxide", "family": "silicate glasses and oxynitrides", "design": {"base": "Al", "second": "B", "second_percent": 12, "third": "Si", "third_percent": 16, "fourth": "Y", "fourth_percent": 16, "nitrogen": 0}, "nominal_atomic_percent": {"Al": 21.71, "B": 4.65, "O": 61.24, "Si": 6.2, "Y": 6.2}, "method": "One cell of this glass, which learned potentials quenched from the melt and DFT then relaxed. One cell's values scatter about the glass's. Springs kept the hot anions from pairing. So fast a quench leaves more disorder than a real glass has, and the composition may really crystallise or unmix. VASP then calculated the cells in r²SCAN+rVV10 at one k-point, without spin. A cell counts as relaxed if no force is over 0.15 eV/Å. A learned potential proposes how the ions follow a strain or a field, and directions in which it slides are pinned. That can leave one cell's modulus a fifth too high. The moduli are Voigt's averages, an upper bound. Neighbours are counted within 1.32 times the cation's usual distance to its three nearest anions, and their means are over the cations. The mean bond length averages each kind of bond's median. The formation energy is from the elements' crystals and molecules, whose runs had their own cutoff and k-meshes, with no correction. The electrons' responses are plain r²SCAN's. The spectrum is of independent electrons on a finer mesh, with the empty bands raised by HSE06's shift. Tauc's line is fitted where α is 30,000 to 200,000 per cm, and no gap is given where it ends well below the cells' lowest transitions. The index is at 633 nm, from ε∞ in a finite field, with that spectrum's dispersion.", "check_against_measurements": {"summary": "Against measurements on dense films and bulk glasses of oxides and oxynitrides, this method's mean error, and its root-mean-square error in a change, were: density 1% low and 5% (45 cases); Young's modulus 18% low and 21% (29 cases); index 1% high and 3% (34 cases); dielectric constant κ 3% low and 37% (76 cases); Tauc gap 13% low and 23% (31 cases, and 1 with no value). Over amorphous materials of all sorts, they were 1% high and 2% for 50 bond lengths, and 1% high and 13% for 53 coordination numbers. No formation energy or thermal conductivity was compared.", "properties": {"density": {"bar": "met", "least_change_taken_as_resolved": "12%"}, "Young's modulus": {"bar": "missed, with an error in a change of 21% (23% among films), against a bar of 11% and 64% for predicting no change", "least_change_taken_as_resolved": "26%"}, "refractive index": {"bar": "missed, with an error in a change of 4.1% among films, against a bar of 3.5% and 19% for predicting no change", "least_change_taken_as_resolved": "7%"}, "dielectric constant κ": {"bar": "missed, with an error in a change of 37% (45% among films), against a bar of 15% and 90% for predicting no change", "least_change_taken_as_resolved": "45%"}, "Tauc gap": {"bar": "missed, with an error in a change of 23%, against a bar of 9% and 39% for predicting no change", "least_change_taken_as_resolved": "26%"}, "mean bond length": {"bar": "missed, with an error in a change of 2.7% among films, against a bar of 2% and 22% for predicting no change", "least_change_taken_as_resolved": "4%"}, "mean coordination number": {"bar": "missed, with an error in a change of 13% (15% among films), against a bar of 10% and 69% for predicting no change", "least_change_taken_as_resolved": "17%"}}}, "atoms_in_the_cell": {"Al": 22, "B": 4, "O": 62, "Si": 7, "Y": 6}, "density_g_per_cm3": 3.454, "youngs_modulus_gpa": 143.926, "mean_coordination": 4.872, "mean_bond_length_angstrom": 1.888, "formation_energy_ev_per_atom": -3.251, "bulk_modulus_gpa": 119.569, "shear_modulus_gpa": 55.383, "failures": [], "structure_from_the_learned_potential": {"cubic_cell_side_angstrom": 10.44, "positions_angstrom": {"Al": [[0.214, 3.483, 2.808], [10.391, 5.458, 4.857], [4.397, 4.764, 10.178], [9.451, 9.438, 8.598], [3.222, 0.203, 1.748], [0.965, 8.248, 6.639], [9.057, 2.236, 8.788], [6.973, 5.465, 1.4], [2.584, 1.999, 7.416], [5.511, 1.661, 3.335], [1.477, 9.333, 3.931], [2.581, 1.637, 4.4], [5.161, 2.6, 5.847], [3.863, 8.131, 5.906], [7.857, 10.325, 6.528], [1.33, 3.689, 9.837], [1.58, 7.622, 1.249], [0.542, 4.271, 7.3], [0.226, 6.651, 9.445], [2.522, 2.757, 1.572], [9.794, 7.999, 3.671], [10.386, 1.022, 6.448]], "B": [[6.154, 9.29, 4.371], [4.259, 8.91, 0.497], [2.149, 5.593, 2.949], [7.65, 6.038, 3.996]], "O": [[8.029, 1.981, 10.299], [10.106, 7.631, 8.139], [6.422, 2.717, 4.464], [5.297, 8.043, 0.931], [3.197, 5.309, 3.809], [9.74, 3.816, 4.288], [8.971, 6.386, 3.729], [0.227, 2.171, 9.688], [5.701, 3.798, 9.441], [5.249, 5.249, 1.183], [1.993, 3.503, 8.099], [8.084, 3.626, 8.277], [10.377, 7.366, 5.382], [10.221, 9.727, 4.15], [2.455, 7.695, 7.53], [4.044, 6.073, 9.086], [2.265, 8.693, 5.334], [8.705, 8.661, 2.308], [9.6, 5.13, 6.503], [7.854, 8.849, 7.583], [8.844, 1.052, 5.472], [3.998, 6.374, 5.892], [10.192, 7.252, 0.627], [4.284, 1.512, 4.658], [3.995, 8.621, 9.519], [0.326, 4.976, 9.045], [2.987, 8.809, 1.362], [4.305, 1.602, 7.344], [6.154, 10.374, 3.521], [6.82, 1.804, 1.971], [5.892, 0.059, 8.912], [4.598, 10.295, 0.713], [8.081, 4.163, 1.42], [6.372, 0.811, 6.451], [3.124, 3.59, 0.065], [1.826, 2.739, 3.26], [2.196, 0.816, 8.638], [0.138, 9.775, 7.0], [6.1, 3.764, 6.836], [8.796, 0.654, 8.021], [1.526, 5.096, 5.905], [3.643, 3.623, 5.829], [8.331, 8.991, 10.079], [7.392, 9.095, 5.022], [10.111, 2.659, 7.167], [6.883, 6.014, 8.216], [2.571, 6.215, 1.813], [2.465, 0.164, 3.346], [9.424, 2.083, 2.276], [4.706, 9.228, 6.985], [0.97, 8.041, 2.84], [1.975, 1.103, 0.82], [1.669, 1.448, 5.91], [6.724, 6.191, 3.003], [1.841, 7.183, 9.947], [7.646, 6.795, 0.485], [5.069, 8.42, 4.433], [0.977, 3.721, 1.177], [0.273, 9.91, 9.856], [7.314, 5.595, 5.207], [4.132, 1.908, 2.03], [0.869, 5.336, 3.259]], "Si": [[6.652, 4.376, 8.218], [1.152, 0.79, 9.84], [8.715, 7.976, 0.838], [8.162, 2.574, 1.364], [3.117, 7.377, 8.955], [5.224, 0.232, 7.452], [3.129, 5.093, 5.493]], "Y": [[8.172, 3.383, 5.764], [5.686, 1.607, 10.408], [4.644, 6.911, 2.668], [8.338, 6.917, 6.655], [8.442, 0.314, 3.405], [6.369, 8.107, 9.301]]}}, "structure_relaxed_by_dft": {"cubic_cell_side_angstrom": 10.428, "positions_angstrom": {"Al": [[0.213, 3.486, 2.802], [10.381, 5.457, 4.855], [4.386, 4.76, 10.162], [9.44, 9.426, 8.59], [3.217, 0.203, 1.748], [0.964, 8.243, 6.635], [9.05, 2.238, 8.773], [6.959, 5.463, 1.392], [2.583, 1.997, 7.403], [5.508, 1.65, 3.324], [1.473, 9.327, 3.93], [2.584, 1.64, 4.396], [5.165, 2.577, 5.837], [3.857, 8.115, 5.911], [7.859, 10.316, 6.516], [1.332, 3.69, 9.823], [1.575, 7.616, 1.251], [0.542, 4.271, 7.293], [0.22, 6.645, 9.437], [2.521, 2.762, 1.572], [9.778, 7.994, 3.674], [10.379, 1.022, 6.443]], "B": [[6.147, 9.27, 4.361], [4.263, 8.904, 0.498], [2.145, 5.591, 2.951], [7.619, 6.025, 4.001]], "O": [[8.024, 1.979, 10.278], [10.093, 7.629, 8.131], [6.42, 2.701, 4.455], [5.309, 8.037, 0.922], [3.196, 5.327, 3.819], [9.722, 3.819, 4.277], [8.947, 6.388, 3.769], [0.223, 2.173, 9.679], [5.696, 3.798, 9.436], [5.235, 5.242, 1.182], [1.994, 3.497, 8.088], [8.088, 3.638, 8.277], [10.39, 7.362, 5.377], [10.205, 9.722, 4.146], [2.447, 7.693, 7.519], [4.035, 6.067, 9.068], [2.272, 8.69, 5.329], [8.681, 8.644, 2.313], [9.587, 5.132, 6.496], [7.846, 8.842, 7.568], [8.841, 1.052, 5.458], [4.004, 6.359, 5.925], [10.179, 7.246, 0.633], [4.285, 1.488, 4.653], [3.984, 8.618, 9.507], [0.329, 4.974, 9.033], [2.989, 8.796, 1.371], [4.299, 1.586, 7.336], [6.146, 10.351, 3.504], [6.822, 1.794, 1.967], [5.898, 0.054, 8.906], [4.596, 10.291, 0.714], [8.068, 4.161, 1.422], [6.365, 0.803, 6.436], [3.118, 3.588, 0.061], [1.829, 2.745, 3.26], [2.187, 0.815, 8.624], [0.14, 9.768, 6.996], [6.093, 3.733, 6.839], [8.79, 0.656, 8.006], [1.527, 5.084, 5.899], [3.642, 3.602, 5.815], [8.318, 8.987, 10.066], [7.388, 9.077, 5.015], [10.099, 2.658, 7.156], [6.869, 6.012, 8.192], [2.564, 6.203, 1.804], [2.453, 0.172, 3.34], [9.425, 2.078, 2.268], [4.73, 9.187, 6.99], [0.966, 8.033, 2.842], [1.975, 1.107, 0.819], [1.667, 1.446, 5.904], [6.711, 6.193, 2.99], [1.834, 7.18, 9.939], [7.64, 6.778, 0.469], [5.056, 8.403, 4.431], [0.974, 3.722, 1.174], [0.267, 9.894, 9.855], [7.269, 5.565, 5.204], [4.13, 1.914, 2.03], [0.862, 5.337, 3.258]], "Si": [[6.646, 4.371, 8.209], [1.146, 0.79, 9.834], [8.697, 7.967, 0.837], [8.16, 2.569, 1.357], [3.107, 7.374, 8.945], [5.224, 0.222, 7.446], [3.136, 5.083, 5.498]], "Y": [[8.163, 3.37, 5.755], [5.681, 1.606, 10.389], [4.633, 6.918, 2.653], [8.316, 6.913, 6.625], [8.428, 0.317, 3.394], [6.355, 8.099, 9.259]]}}, "run_times": ["melt and quench on the learned potential PET-MAD-S 1.6 (with VASP's single points, to correct its pressure), 6 runs (98 to 103 atoms): 5,995 to 6,927 s each on 4 vCPUs (AMD EPYC).", "r²SCAN+rVV10 relaxation in VASP, 6 runs (98 to 103 atoms): 223 to 673 s each on 16 vCPUs (AMD EPYC).", "r²SCAN response to a field in VASP, 4 runs (98 atoms): 747 to 1,406 s each on 16 vCPUs (AMD EPYC).", "r²SCAN+rVV10 force constants in VASP, 4 runs (98 atoms): 347 to 778 s each on 16 vCPUs (AMD EPYC, Intel Xeon).", "r²SCAN+rVV10 elastic constants in VASP, 6 runs (98 to 103 atoms): 492 to 1,066 s each on 16 vCPUs (AMD EPYC, Intel Xeon).", "HSE06 levels in VASP, 4 runs (98 atoms): 121 to 234 s each on 16 vCPUs (AMD EPYC).", "r²SCAN optical spectrum in VASP, 4 runs (98 atoms): 351 to 839 s each on 16 vCPUs (AMD EPYC, Intel Xeon)."]}